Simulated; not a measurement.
{"formula": "SrCa2Sc6O12", "space_group": "P-3", "property": "large polarons", "method": {"name": "r²SCAN, by Fröhlich's model and Feynman's solution of it, from the band masses, the Born charges and the vibrations at Γ", "program": "dft", "known_error": "In our tests on six simple semiconductors and halides, the electrons' coupling lay within 20% of the value that follows from measurements in five (listed by Devreese, arXiv:cond-mat/0004497) and was half of it in CuCl (whose measured phonon we took from memory), and holes, edges of d or f bands and compounds of Pb, Bi or Po weren't tested."}, "notes": ["Masses are in electron masses, at the polar phonons' energy from each band edge, and α is the Fröhlich coupling. The model leaves out short-range forces, which can trap a carrier whatever its α.", "The remaining notes are on the crystal's structure and ground state.", "The gap in r²SCAN is typically 20 to 30% too narrow, by our tests."], "caution": "Some of these results are doubtful; see the notes after them.", "values": {"electron_frohlich_coupling": null, "electron_polaron_binding_meV": null, "electron_polaron_mass_m_e": null, "hole_frohlich_coupling": null, "hole_polaron_binding_meV": null, "hole_polaron_mass_m_e": null, "mean_longitudinal_polar_phonon_meV": null}, "structure": {"cell": {"a": 9.632, "c": 3.164}, "sites": [["Sr", "1a", 0, 0, 0], ["Ca", "2d", "1/3", "2/3", 0.2483], ["Sc", "6g", 0.002, 0.3501, 0.2552], ["O", "6g", 0.1078, 0.8099, 0.2467], ["O", "6g", 0.1275, 0.525, 0.7498]], "relaxed_in": "r²SCAN", "starting_structure": "a calculated one from the Materials Project"}, "ground_state": {"method": "r²SCAN", "program": "dft", "energy_above_hull_meV_per_atom": 30, "magnetic_order": "none"}, "notes_on_the_results": {"notes": ["A vibration at Γ is imaginary, at 61i cm⁻¹, so the crystal would distort. That vibration's kinetic energy is 79% Sr and 13% O.", "ε∞ is 4.20. What follows is for the undistorted crystal, and leaves out any vibration that stays imaginary with the long wave's own field. By the others, 1/ε∞ − 1/ε₀, as a mean over directions, is 0.191. The longitudinal polar modes that screen most lie at about 80 meV. Of all this, only ε∞ counts as a value.", "Electrons, at Γ: the conductivity mass is 0.85, and α uses ⟨√m⟩² = 2.2. Summed over the polar modes, α is 4.03, and with a mean phonon of 72 meV the length √(ħ/2mω) is 4.9 Å. The polaron is bound by 309 meV, and its mass is 12. With the band's anisotropy, the coupling is taken to add to the polaron's mass as α = 6.97 would in a round band. By direction and band, the masses run from about 0.34 to 16 or more, so one mass stands for them only roughly. The polaron's mass is unsure, since at so strong a coupling it rises steeply with any error in α, and the carrier may trap itself. None of these numbers for the electrons counts as a value, since the crystal would distort.", "Holes, at Γ: the conductivity mass is 3.4, and α uses ⟨√m⟩² = 3.2, over 2 bands. Summed over the polar modes, α is 4.70, and with a mean phonon of 74 meV the length √(ħ/2mω) is 4.0 Å. The polaron is bound by 372 meV, and its mass is 17. With the band's anisotropy, the coupling is taken to add to the polaron's mass as α = 5.50 would in a round band. The bands' mixing, which is left out, would make the polaron heavier. By direction and band, the masses run from about 0.64 to 13 or more, so one mass stands for them only roughly. The polaron's mass is unsure, since at so strong a coupling it rises steeply with any error in α, and the carrier may trap itself. None of these numbers for the holes counts as a value, since the crystal would distort, and since in r²SCAN another valley at K, or a flat stretch of the band, lies within 0.05 eV of their edge, and the model leaves that out."]}, "run_times": {"this_property": ["r²SCAN DFPT Γ-point phonons, permittivity and Born charges with their ground state (21 atoms, 45 k-points, further k-points of its own for the field's response): 52 s on 16 vCPUs (AMD EPYC).", "r²SCAN single point with band energies (21 atoms, 45 k-points, bands at 77 k-points): 13 s on 16 vCPUs (AMD EPYC).", "r²SCAN single point with band energies, 2 runs (21 atoms, 45 k-points, bands at 7 k-points): 11 s each on 4 vCPUs (AMD EPYC).", "Together these used 19 vCPU-minutes."]}}